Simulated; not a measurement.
{"formula": "MnSnS2", "space_group": "R-3m", "property": "electric field gradients and quadrupole couplings", "method": {"name": "r²SCAN", "program": "dft", "known_error": "In our tests on 74 crystals, none a known magnet or with a U, 83 quadrupole couplings lay typically 10% from the measured ones, but small ones can be far off, and in four salts with nearly degenerate d orbitals Fe's Mössbauer splittings were mostly 1.6 to 3 times too large."}, "notes": ["The gradients are for atoms at rest. Vzz is the tensor's principal value of largest size. A coupling is the size of eQVzz/h, for the isotope's tabulated quadrupole moment Q (Stone, IAEA, INDC(NDS)-0833, 2021).", "Spin–orbit coupling is left out, which can move the gradients at and beside Sn. In our tests it moved some heavy elements' by next to nothing, and Bi's in Bi₂Se₃ by over half.", "The gradients are those of the magnetic state, whose order, uneven filling of the orbitals or slight distortion can give a site a gradient or an asymmetry that the structure's symmetry forbids. Where it makes a site's atoms differ, the largest is given. An NQR line leaves out the hyperfine field of that order, which would split it.", "The remaining notes are on the crystal's structure and ground state.", "Without a U, r²SCAN can turn an insulating sulfide or selenide with moments into a metal, as r²SCAN did GaV₄S₈ in our tests, though most such metals had no gap in HSE06 either.", "r²SCAN can give a metal moments that are too large, or that the real one lacks, and can choose the wrong order."], "caution": "Some of these results are doubtful; see the notes after them.", "values": {"sites": {"Mn": {"Vzz_1e21_V_per_m2": -0.11, "asymmetry": 0.0, "Vzz_axis": "along c", "isotope": "55Mn", "quadrupole_coupling_size_MHz": 0.86, "highest_NQR_line_MHz": 0.258}, "Sn": {"Vzz_1e21_V_per_m2": 10.1, "asymmetry": 0.0}, "S": {"Vzz_1e21_V_per_m2": 3.17, "asymmetry": 0.0, "isotope": "33S", "quadrupole_coupling_size_MHz": 5.32, "highest_NQR_line_MHz": 2.66}}}, "structure": {"cell": {"a": 3.46, "c": 24.651}, "sites": [["Mn", "3a", 0, 0, 0], ["Sn", "3b", 0, 0, 0.5], ["S", "6c", 0, 0, 0.3877]], "relaxed_in": "r²SCAN", "starting_structure": "a calculated one from the Alexandria database"}, "ground_state": {"method": "r²SCAN", "program": "dft", "energy_above_hull_meV_per_atom": 195, "magnetic_order": "ferromagnetic"}, "notes_on_the_results": {"notes": ["By Löwdin's projections, Mn's d orbitals hold 5.36 electrons, and dxy + dx²−y² − (dxz + dyz)/2 − dz² is +0.01, with z along the axis of Vzz. These counts move charge from anions to cations, so they compare only between sites with like neighbours, and to about 0.03 electron. A positive imbalance makes Vzz more positive, but uneven p orbitals, which aren't counted, often outweigh it.", "At Sn and S, a coarser mesh of k-points may change the gradient by up to a quarter, or by 0.04 × 10²¹ V/m² where it is small."]}, "run_times": {"this_property": ["r²SCAN single point with electric field gradients, 2 runs (4 atoms, spin-polarised): 35 s (5,488 k-points) and 82 s (16,000 k-points) on 16 vCPUs (AMD EPYC).", "r²SCAN single point (4 atoms, 3,136 k-points, spin-polarised): 25 s on 16 vCPUs (AMD EPYC).", "Together these used 38 vCPU-minutes."]}}